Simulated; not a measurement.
{"formula": "Ga2AlSb3", "space_group": "I-4m2", "property": "point defect", "of": {"defect": "Mg on Al's site"}, "method": {"name": "HSE06 supercell at one k-point, with the atoms held where r²SCAN+rVV10 left them after a search in PBEsol, and corrected for its size", "program": "VASP 6.6.1, with our DFT code for the band gap and the permittivities, and pydefect 0.10.1 for the correction", "known_error": "Only two deep acceptors' levels were checked, which were 0.06 and 0.13 eV deeper than measured."}, "notes": ["Charges from +1 to −1 were calculated, in a supercell of 54 atoms whose images lie 13.0 Å apart. There, at one mean-value k-point, away from Γ, VASP relaxed eight defect structures with PBEsol, and then, with r²SCAN+rVV10, the best at each charge that the defect held. A relaxation stops, often at its first step in the second functional, once it is predicted to gain under 4 meV more in the first or 8 meV in the second, and that gain is counted. One that runs out of steps may have up to 50 meV left. The size correction (after Kumagai and Oba) uses a static permittivity of 14.3 to 14.4 by axis.", "Only the nearest neighbours are listed, so longer bonds may be left out.", "A shallow level's depth isn't the hybrid's own, since the model takes its mass and permittivity from the study in r²SCAN.", "The remaining notes are on the crystal's structure and ground state.", "Without spin–orbit coupling, a narrow gap in r²SCAN+rVV10 of a compound of Sb, Te, Hg or Tl can be too wide as well as too narrow.", "With spin–orbit coupling a gap in r²SCAN+rVV10 is usually too narrow, so it needn't be nearer the real one than the gap without."], "caution": "Some of these results are doubtful; see the notes after them.", "structure": {"cell": {"a": 4.329, "c": 18.37}, "sites": [["Ga", "4e", 0, 0, 0.3328], ["Al", "2a", 0, 0, 0], ["Sb", "2c", 0, 0.5, 0.25], ["Sb", "4f", 0, 0.5, 0.584]], "relaxed_in": "r²SCAN+rVV10", "starting_structure": "a guess, made by putting other elements into another crystal's structure, and relaxing or resizing it with learned potentials"}, "values": {"host_band_gap_eV": 1.18, "stable_charges": [0, -1], "transition_levels": [{"charges": "0/-1", "above_valence_band_eV": 0.02, "below_conduction_band_eV": 1.16, "kind": "shallow acceptor"}]}, "ground_state": {"method": "r²SCAN+rVV10", "program": "our DFT code", "energy_above_hull_meV_per_atom": 3, "magnetic_order": "none"}, "notes_on_the_results": {"notes": ["VASP then ran HSE06 on two of the defect's structures and on the perfect cell, with the atoms held. Those are the states that were stable in r²SCAN or might become so, and the hybrid hasn't tested any other charge. The valence-band top is the perfect cell's highest level, moved by r²SCAN's step from its k-point to the true top, and the gap of 1.2 eV is HSE06's by our DFT code. These values leave out spin–orbit coupling, which narrows the ground state's gap by 0.21 eV.", "As the Fermi level rises through the gap, the defect's charge goes from 0 to −1. (0/−1) is shallow: no deeper state of its hole was found, and a hydrogen-like model with a calculated band mass of 0.27 free-electron masses binds it by roughly 0.018 eV. No positive state was found to be stable in the gap.", "Counting from the valence-band top, the study from r²SCAN+rVV10's energies, in the same gap, has (0/−1) shallow, about 0.018 eV from the valence-band top by a hydrogen-like model.", "At a charge of −1, it has 4 Sb at 2.71 Å, where Al had 4 Sb at 2.66 Å.", "In HSE06 some of the charge is in a band at a charge of 0, so that state is left out.", "These further numbers aren't settled. A state at a charge of 0 isn't counted, since some of the charge is in a band. If it is counted, then by HSE06's own states, at 0 and −1, (0/−1) lies 0.17 eV above the valence-band top. The energy of so spread a hole depends on the cell. At its one k-point, the perfect crystal's highest filled level lies 0.13 eV below the valence-band top, and the hole gains up to 0.08 eV by exchange with itself."]}, "run_times": {"this_property": ["Our DFT code, r²SCAN single point, 2 runs (6 atoms): 6 s (64 k-points) and 9 s (243 k-points) on 4 vCPUs (AMD EPYC).", "Our DFT code, r²SCAN single point with band energies, 3 runs (6 atoms, 147 k-points): from 7 s (bands at 4 k-points) to 14 s (bands at 92 k-points) on 4 vCPUs (AMD EPYC), summing to 29 s.", "Our DFT code, HSE06 single point with band energies (6 atoms, 147 k-points, bands at 3 k-points): 72 s on 16 vCPUs (AMD EPYC).", "Our DFT code, r²SCAN DFPT Γ-point phonons, permittivity and Born charges with their ground state (6 atoms, 147 k-points, 1,176-point k-mesh for the density and further k-points of its own for the field's response): 53 s on 16 vCPUs (AMD EPYC).", "pydefect, finite-size charge corrections, 8 runs: 2 s each on 4 vCPUs, summing to 16 s.", "Its runs, timed or not, include those on the perfect crystal, and the semilocal search for the defect's structures."]}}